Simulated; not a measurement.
{"formula": "Y2ZrO5", "space_group": "Pnma", "property": "phonon spectrum", "method": {"name": "harmonic phonons by finite displacements in r²SCAN", "program": "The DFT code for the forces and phonopy 4.13 for the interpolation, with our own scripts for the force constants and sums", "known_error": "In our tests of r²SCAN on insulators without moments, the highest optical frequency at Γ, without any longitudinal shift, was typically 1.3% from the measured one (91 crystals) and the entropy at 298 K 1.2% (62), with nine in ten within about 6 and 4%, but one soft polar mode was 30% too low."}, "notes": ["The force constants are from frozen waves at 8 distinct wavevectors, on a superlattice that is at least 11 Å across.", "The LO–TO splitting is from Born charges and ε∞ found by perturbation theory with r²SCAN.", "The optical frequencies at Γ are without the shift of the longitudinal modes.", "The sums over the modes are given whether or not the crystal survives to each temperature, and leave out anharmonicity and thermal expansion.", "An instability between the calculated wavevectors could be missed, as could a weak one to a uniform strain.", "The Debye temperature is that of a Debye spectrum with the same mean frequency, and can lie far from the usual one, which rests on the sound waves.", "The dispersion's lines are in the reciprocal axes of the conventional cell, and run from Γ up to the wave that doubles the primitive cell. A point with * is interpolated, which is least sure for the lowest branches, and can make a real mode imaginary. At ζ = 0 the longitudinal modes have their shift for that direction. Only the lowest and the highest modes are listed, and … stands for the rest.", "Wavevectors q are in the reciprocal axes of the conventional cell.", "The remaining notes are on the crystal's structure and ground state.", "The gap in r²SCAN is typically 20 to 30% too narrow, by our tests."], "values": {"has_imaginary_modes": false, "highest_frequency_cm-1": 674, "optical_frequencies_at_gamma_cm-1": [76, 91, 105, 116, 129, 138, 141, 145, 146, 146, 155, 158, 163, 172, 176, 189, 199, 199, 205, 205, 206, 219, 225, 227, 237, 242, 243, 244, 249, 256, 258, 265, 278, 280, 284, 285, 291, 292, 292, 304, 309, 313, 317, 324, 331, 336, 340, 341, 343, 343, 345, 348, 356, 360, 360, 375, 387, 388, 392, 397, 400, 408, 412, 413, 415, 445, 452, 462, 469, 471, 476, 479, 486, 490, 500, 512, 514, 515, 519, 521, 523, 529, 534, 552, 571, 575, 598, 599, 631, 637, 644, 645, 660], "highest_longitudinal_frequency_at_gamma_cm-1": 674, "frequencies_at_zone_boundary_cm-1": {"q = (1/2, 0, 0)": [67, 67, 67, 67, 85, 85, 120, 120, 137, 137, 141, 141, 156, 156, 164, 164, 171, 171, 191, 191, 195, 195, 206, 206, 222, 222, 239, 239, 242, 242, 251, 251, 254, 254, 274, 274, 281, 281, 286, 286, 297, 297, 313, 313, 319, 319, 324, 324, 342, 342, 349, 349, 358, 358, 362, 362, 371, 371, 373, 373, 384, 384, 410, 410, 410, 410, 439, 439, 444, 444, 464, 464, 487, 487, 489, 489, 504, 504, 507, 507, 524, 524, 528, 528, 537, 537, 585, 585, 588, 588, 633, 633, 641, 641, 653, 653], "q = (0, 1/2, 0)": [92, 92, 93, 93, 108, 108, 132, 132, 156, 156, 157, 157, 165, 165, 175, 175, 181, 181, 189, 189, 213, 213, 217, 217, 223, 223, 227, 227, 232, 232, 247, 247, 256, 256, 261, 261, 270, 270, 278, 278, 280, 280, 301, 301, 305, 305, 317, 317, 343, 343, 345, 345, 362, 362, 365, 365, 369, 369, 385, 385, 388, 388, 404, 404, 406, 406, 429, 429, 445, 445, 460, 460, 467, 467, 485, 485, 500, 500, 508, 508, 548, 548, 549, 549, 566, 566, 568, 568, 586, 586, 623, 623, 650, 650, 652, 652], "q = (0, 0, 1/2)": [92, 92, 98, 98, 99, 99, 134, 134, 141, 141, 148, 148, 155, 155, 168, 168, 176, 176, 176, 176, 188, 188, 191, 191, 198, 198, 235, 235, 246, 246, 251, 251, 260, 260, 264, 264, 277, 277, 284, 284, 286, 286, 305, 305, 312, 312, 321, 321, 334, 334, 342, 342, 346, 346, 369, 369, 377, 377, 388, 388, 394, 394, 403, 403, 415, 415, 421, 421, 444, 444, 462, 462, 474, 474, 477, 477, 506, 506, 512, 512, 528, 528, 543, 543, 559, 559, 574, 574, 582, 582, 603, 603, 655, 655, 660, 660], "q = (1/2, 1/2, 0)": [93, 93, 93, 93, 121, 121, 121, 121, 162, 162, 162, 162, 168, 168, 168, 168, 189, 189, 189, 189, 202, 202, 202, 202, 220, 220, 220, 220, 242, 242, 242, 242, 263, 263, 263, 263, 274, 274, 274, 274, 291, 291, 291, 291, 316, 316, 316, 316, 346, 346, 346, 346, 367, 367, 367, 367, 373, 373, 373, 373, 392, 392, 392, 392, 413, 413, 413, 413, 454, 454, 454, 454, 479, 479, 479, 479, 506, 506, 506, 506, 543, 543, 543, 543, 565, 565, 565, 565, 610, 610, 610, 610, 649, 649, 649, 649], "q = (1/2, 0, 1/2)": [96, 96, 98, 98, 122, 122, 130, 130, 136, 136, 137, 137, 156, 156, 165, 165, 172, 172, 179, 179, 189, 189, 194, 194, 214, 214, 217, 217, 245, 245, 249, 249, 265, 265, 265, 265, 277, 277, 279, 279, 294, 294, 305, 305, 305, 305, 322, 322, 324, 324, 340, 340, 361, 361, 365, 365, 374, 374, 391, 391, 392, 392, 396, 396, 415, 415, 432, 432, 433, 433, 458, 458, 473, 473, 483, 483, 517, 517, 520, 520, 521, 521, 539, 539, 560, 560, 572, 572, 575, 575, 607, 607, 657, 657, 660, 660], "q = (0, 1/2, 1/2)": [106, 106, 116, 116, 140, 140, 147, 147, 152, 152, 153, 153, 161, 161, 163, 163, 179, 179, 192, 192, 195, 195, 209, 209, 223, 223, 233, 233, 237, 237, 241, 241, 244, 244, 255, 255, 268, 268, 284, 284, 294, 294, 298, 298, 309, 309, 310, 310, 336, 336, 344, 344, 349, 349, 354, 354, 367, 367, 376, 376, 380, 380, 401, 401, 412, 412, 416, 416, 446, 446, 455, 455, 472, 472, 475, 475, 517, 517, 528, 528, 528, 528, 531, 531, 564, 564, 579, 579, 599, 599, 607, 607, 650, 650, 652, 652], "q = (1/2, 1/2, 1/2)": [125, 125, 125, 125, 140, 140, 140, 140, 152, 152, 152, 152, 161, 161, 161, 161, 172, 172, 172, 172, 202, 202, 202, 202, 228, 228, 228, 228, 243, 243, 243, 243, 261, 261, 261, 261, 272, 272, 272, 272, 298, 298, 298, 298, 303, 303, 303, 303, 336, 336, 336, 336, 360, 360, 360, 360, 369, 369, 369, 369, 387, 387, 387, 387, 415, 415, 415, 415, 451, 451, 451, 451, 472, 472, 472, 472, 523, 523, 523, 523, 529, 529, 529, 529, 576, 576, 576, 576, 601, 601, 601, 601, 651, 651, 651, 651]}, "dispersion_cm-1": {"(ζ, 0, 0)": {"ζ = 0": [0, 0, 0, 76, 91, 105, 116, 129, 138, 141, 145, 146, 146, 155, 158, 163, 172, "…", 633, 637, 644, 645, 660], "ζ = 1/4*": [35, 35, 59, 79, 89, 92, 101, 134, 139, 140, 143, 147, 154, 157, 158, 165, "…", 633, 638, 643, 647, 658], "ζ = 1/2": [67, 67, 67, 67, 85, 85, 120, 120, 137, 137, 141, 141, 156, 156, 164, 164, 171, 171, 191, 191, 195, 195, 206, 206, 222, 222, 239, 239, 242, 242, "…", 585, 585, 588, 588, 633, 633, 641, 641, 653, 653]}, "(0, ζ, 0)": {"ζ = 0": [0, 0, 0, 76, 91, 105, 116, 129, 138, 141, 145, 146, 148, 156, 158, 163, 172, "…", 637, 644, 645, 657, 660], "ζ = 1/4*": [50, 51, 90, 101, 108, 111, 124, 132, 135, 142, 143, 148, 150, 158, 163, "…", 637, 638, 646, 655, 659], "ζ = 1/2": [92, 92, 93, 93, 108, 108, 132, 132, 156, 156, 157, 157, 165, 165, 175, 175, 181, 181, 189, 189, 213, 213, 217, 217, 223, 223, 227, 227, 232, 232, "…", 568, 568, 586, 586, 623, 623, 650, 650, 652, 652]}, "(0, 0, ζ)": {"ζ = 0": [0, 0, 0, 76, 91, 105, 116, 129, 138, 142, 145, 146, 146, 155, 158, 163, 172, "…", 637, 644, 645, 645, 674], "ζ = 1/4*": [54, 55, 83, 94, 95, 105, 122, 132, 134, 136, 140, 143, 146, 159, 166, "…", 624, 642, 652, 658, 668], "ζ = 1/2": [92, 92, 98, 98, 99, 99, 134, 134, 141, 141, 148, 148, 155, 155, 168, 168, 176, 176, 177, 177, 188, 188, 191, 191, 198, 198, 235, 235, 246, 246, "…", 574, 574, 582, 582, 603, 603, 655, 655, 660, 660]}}, "density_of_states": {"bin_width_cm-1": 40, "percent_of_modes": [0, 1, 5, 8, 9, 7, 10, 8, 8, 9, 6, 6, 6, 6, 5, 2, 4]}, "mean_frequency_cm-1": 342, "mean_frequency_by_element_cm-1": {"Y": 195, "Zr": 233, "O": 423}, "debye_temperature_of_the_mean_frequency_K": 656, "widest_gap_cm-1": 0, "zero_point_energy_meV_per_atom": 63.6, "vibrational_free_energy_meV_per_atom": {"50 K": 64, "100 K": 62, "200 K": 55, "298 K": 39, "600 K": -45, "1000 K": -212}, "vibrational_entropy_J_per_K_mol_atoms": {"50 K": 0.7, "100 K": 3.6, "200 K": 11.5, "298 K": 18.5, "600 K": 33.8, "1000 K": 46.0}, "isochoric_heat_capacity_J_per_K_mol_atoms": {"50 K": 2.0, "100 K": 7.2, "200 K": 15.5, "298 K": 19.6, "600 K": 23.4, "1000 K": 24.3}, "isochoric_specific_heat_at_298_K_J_per_g_K": 0.449, "mean_on_site_force_constant_N_per_m": {"Y": 235, "Zr": 359, "O": 184}, "rms_displacement_along_one_axis_at_298_K_Å": {"Y": 0.061, "Zr": 0.053, "O": 0.07}, "rms_displacement_along_one_axis_at_0_K_Å": {"Y": 0.034, "Zr": 0.031, "O": 0.053}, "rms_displacement_by_axis_at_298_K_Å": {"Y": {"a": 0.061, "b": 0.06, "c": 0.062}, "Zr": {"a": 0.055, "b": 0.049, "c": 0.056}, "O": {"a": 0.071, "b": 0.069, "c": 0.071}}}, "structure": {"cell": {"a": 9.63, "b": 6.559, "c": 5.972}, "sites": [["Y", "8d", 0.1747, 0.0015, 0.0176], ["Zr", "4c", 0.0055, 0.25, 0.5611], ["O", "4c", 0.004, 0.25, 0.9421], ["O", "4c", 0.1843, 0.25, 0.3331], ["O", "4c", 0.2926, 0.25, 0.8117], ["O", "8d", 0.0949, 0.5283, 0.6538]], "relaxed_in": "r²SCAN", "starting_structure": "a calculated one from the Alexandria database"}, "ground_state": {"method": "r²SCAN", "program": "dft", "energy_above_hull_meV_per_atom": 30, "magnetic_order": "none"}, "notes_on_the_results": {"notes": ["The zone's boundary is listed only where a wave doubles the cell. The softest mode there has 58% of its kinetic energy on Y, 23% on Zr and 19% on O, and moves the atoms mostly along c. Y moves furthest.", "The spectrum has no gap wider than 6 cm⁻¹."]}, "run_times": {"this_property": ["r²SCAN single point (32 atoms, 32 k-points): 27 s on 4 vCPUs (AMD EPYC).", "r²SCAN single point, 120 runs: from 10 s (32 atoms, 32 k-points) to 52 s (64 atoms, 16 k-points) on 16 vCPUs, summing to 49 min.", "r²SCAN DFPT permittivity and Born charges with their ground state (32 atoms, 24 k-points, further k-points of its own for the field's response): 42 s on 4 vCPUs (AMD EPYC 9R45).", "phonopy, phonon spectrum and thermal properties from given force constants (32 atoms): 8 s on 4 vCPUs (AMD EPYC).", "phonopy, phonon density of states from given force constants (32 atoms): 4 s on 4 vCPUs (AMD EPYC).", "phonopy, phonon dispersion from given force constants (32 atoms): 3 s on 4 vCPUs (AMD EPYC).", "Together these used 13 vCPU-hours."]}}